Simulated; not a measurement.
{"material": "amorphous SiO₂/largely crystalline HfO₂ with an oxide layer of 50% Ge and 50% Nb", "family": "dipole layers between amorphous silica and largely crystalline hafnia", "design": {"dopant": "Nb", "codopant": "Ge", "share": 50}, "added_cations_1e14_per_cm2": {"Ge": 3.63, "Nb": 3.63}, "method": "Learned potentials made this structure. NEP89 quenched the two films, and PET-MAD relaxed them, and then, with every mass set to 25 u, melted the middle of the stack at 5000 K, held it at 3200 K for 4.5 ps, cooled it to 1400 K in 9 ps and then to 100 K, and relaxed it. r²SCAN at 500 eV (PAW, Γ point, dipole correction) then relaxed it for up to 12 steps, towards 0.12 eV/Å. Atoms tagged 0 stayed where the potentials put them, and those tagged 2 moved as one body. The undoped stacks' and crystalline oxides' values were calculated beforehand in the DFT code, with the same PAW files. A threshold shift is the vacuum step of a blank, which is the same stack with a layer of HfO₂, less this stack's.", "check_against_measurements": "This method missed its check: for six elements, differences between mean shifts were 0.32 V off, where 0.25 was allowed and predicting no change gives 0.44. That supports a large change's direction, and not its size. The other quantities are unchecked. No measured shift was compared for Ge. No measured shift was compared for Nb.", "limits": "There is no silicon channel, gate metal or fixed charge, and the layer was put at the interface by hand. The potentials have no explicit long-range electrostatics. PET-MAD's energies favour large dipoles more than r²SCAN's do, so it probably exaggerates differences between layers. The slab's free faces can set its gap. The melt's height is fixed by an assumed volume for each oxide, which the added thickness mostly repeats.", "note": "This is one small glass. Its step scatters from glass to glass by 0.6 to 1.2 V, depending on the layer, so only the mean of many is a prediction. A state's shares are as the DFT code divides it among the atoms, and another division would give other shares.", "zero_of_the_shifts": "The blank only adds HfO₂ to HfO₂, which should shift nothing, yet its vacuum step lies 0.26 ± 0.05 V from that of the stack with no layer, for an unknown cause. So the zero of these shifts is unsure by about that much, and those from the blank were mostly more negative than the measured ones. This layer's mean shift is negative from the blank and positive from the stack with no layer, so the calculation doesn't show which way it moves a threshold.", "threshold_shift_of_all_cells_V": {"mean": -0.135, "standard_error": 0.064, "cells": 125, "mean_from_the_stack_with_no_layer": 0.124}, "r2SCAN": {"vacuum_step_hafnia_less_silica_eV": 0.58, "slab_gap_eV": 2.648, "highest_filled_state_shares": {"O": 0.96, "Si": 0.0, "Hf": 0.04, "Nb": 0.0, "Ge": 0.0}, "lowest_empty_state_shares": {"O": 0.55, "Si": 0.45, "Hf": 0.0, "Nb": 0.0, "Ge": 0.0}, "threshold_shift_V": -2.1, "largest_force_left_eV_per_angstrom": 0.104, "dopants": {"Ge": {"effective_coordination_number": 4.21, "oxygen_bond_angstrom": 1.775, "share_of_its_oxygens_on_Si": 0.25, "share_of_its_oxygens_on_Hf": 0.56}, "Nb": {"effective_coordination_number": 4.01, "oxygen_bond_angstrom": 1.875, "share_of_its_oxygens_on_Si": 0.19, "share_of_its_oxygens_on_Hf": 0.5}}, "Si_O_Si_bridges": 42, "oxygens_on_one_Si": 11, "O_O_bonds": 0}, "structure_from_the_learned_potentials": {"cell_angstrom": [10.5, 10.5, 30.0], "elements": "O Si O Si O O O Si O O Si Si O O Si Si O Si O Si O O O O O O Si O O Si Si O Si O O O O O O O O O Si O Si Si Si Si O O O O O O O O Si Si O O O O Si Si O O Si O O O O Si O O Hf O Hf O O O O O O O Hf Hf O Hf O O O O O O O O O O O Hf O Hf O O O Hf Hf O Hf O Hf O O O O Hf O O O O O Hf Hf Hf O Hf O Hf O O O O O Hf Hf O Hf Hf Hf O Hf O Hf O Nb O O O O Ge Ge O Ge O Ge O Nb Nb O O O O Nb O O O O O O O", "tags": "10011010111001110001011000111001110010000001100101111000100010110011111012112111111111122212211122222221211122212221212122211111222121122221112211111111111111111111111111", "positions_angstrom": [[6.19, 1.513, 12.18], [8.084, 5.656, 6.838], [2.458, 1.23, 8.035], [0.79, 3.421, 10.994], [4.077, 6.22, 10.203], [4.621, 7.228, 5.743], [2.139, 3.144, 10.097], [8.967, 0.831, 7.423], [6.063, 5.904, 15.73], [7.672, 10.375, 10.622], [3.169, 3.866, 12.722], [7.81, 8.662, 7.04], [7.625, 8.585, 8.673], [8.42, 5.988, 11.114], [3.191, 6.612, 11.535], [6.686, 9.287, 9.827], [8.011, 5.58, 8.467], [2.859, 3.557, 6.005], [8.404, 7.239, 6.511], [6.508, 6.915, 14.533], [5.014, 1.647, 7.481], [10.306, 7.462, 19.156], [8.877, 4.651, 13.553], [6.356, 9.006, 6.408], [0.539, 3.223, 8.203], [4.599, 8.04, 8.207], [5.839, 2.848, 11.34], [10.08, 4.293, 10.368], [5.276, 7.904, 14.274], [5.016, 5.669, 6.158], [3.93, 6.607, 8.633], [5.931, 8.411, 10.896], [1.253, 7.293, 9.491], [3.384, 5.476, 12.688], [9.648, 1.973, 6.474], [4.716, 5.544, 7.735], [0.184, 1.926, 11.16], [10.43, 6.488, 9.191], [6.643, 5.344, 6.073], [5.637, 10.237, 8.997], [2.336, 6.854, 8.391], [2.965, 3.714, 7.617], [6.07, 1.26, 8.628], [6.974, 3.938, 11.706], [0.574, 10.488, 14.994], [10.417, 3.417, 6.684], [4.815, 8.59, 6.677], [10.22, 0.895, 12.292], [9.85, 0.458, 8.717], [10.308, 10.003, 11.368], [0.672, 0.822, 13.564], [1.552, 3.786, 12.37], [3.999, 0.138, 13.101], [3.967, 4.629, 5.41], [7.546, 1.38, 7.981], [0.984, 8.976, 9.282], [7.384, 0.425, 12.172], [3.644, 0.997, 6.892], [3.87, 9.921, 6.462], [9.304, 4.615, 6.454], [4.329, 3.291, 11.725], [1.226, 3.705, 5.702], [9.182, 5.564, 9.739], [7.802, 5.155, 12.412], [8.76, 9.914, 6.635], [3.258, 1.998, 5.646], [10.451, 10.021, 9.808], [6.941, 9.728, 13.082], [5.925, 2.387, 9.786], [6.722, 6.089, 13.148], [10.126, 9.203, 14.734], [2.073, 2.758, 8.569], [5.262, 8.149, 17.288], [3.245, 9.12, 22.768], [8.041, 4.318, 18.442], [8.548, 7.639, 20.972], [1.492, 8.006, 23.053], [1.695, 7.822, 20.931], [10.02, 4.442, 19.125], [8.434, 2.247, 17.666], [2.176, 10.492, 15.32], [1.469, 5.144, 17.584], [10.37, 10.109, 18.967], [8.345, 0.02, 20.342], [1.551, 8.959, 19.229], [3.291, 6.444, 20.475], [1.503, 0.022, 20.743], [10.243, 0.092, 24.156], [8.492, 4.19, 24.582], [4.991, 4.19, 24.589], [3.992, 5.151, 18.592], [8.494, 1.384, 24.531], [1.495, 9.444, 24.58], [4.898, 7.807, 20.913], [6.783, 8.34, 19.357], [8.578, 4.991, 16.623], [10.242, 9.12, 22.767], [8.491, 9.442, 24.582], [4.992, 6.633, 24.532], [3.244, 5.34, 24.158], [10.24, 1.343, 22.571], [3.245, 0.089, 24.159], [1.49, 6.634, 24.525], [8.537, 2.428, 20.888], [1.489, 1.386, 24.528], [10.25, 1.127, 20.391], [10.071, 6.06, 20.496], [7.725, 0.197, 15.524], [6.743, 0.09, 24.158], [3.245, 3.87, 22.767], [8.491, 2.754, 23.056], [6.417, 3.156, 19.118], [6.739, 3.871, 22.768], [3.244, 1.343, 22.576], [4.993, 9.441, 24.585], [3.229, 1.115, 20.45], [6.737, 6.594, 22.576], [0.306, 6.02, 15.101], [6.74, 9.122, 22.766], [1.381, 2.548, 20.865], [10.242, 6.592, 22.572], [8.491, 8.005, 23.056], [6.741, 5.339, 24.16], [1.515, 3.807, 19.131], [8.158, 5.254, 20.325], [8.762, 8.855, 19.188], [4.898, 0.742, 15.747], [5.103, 8.963, 12.677], [1.495, 4.192, 24.582], [3.244, 6.593, 22.574], [4.996, 1.384, 24.534], [3.377, 2.775, 19.131], [8.494, 6.631, 24.526], [6.688, 6.628, 20.455], [4.916, 9.152, 19.179], [10.244, 3.868, 22.767], [4.993, 8.003, 23.057], [1.494, 2.754, 23.055], [10.244, 5.34, 24.155], [8.567, 8.745, 17.248], [6.786, 1.366, 20.391], [0.518, 2.128, 18.455], [4.992, 2.753, 23.059], [6.741, 1.345, 22.574], [5.0, 6.38, 17.207], [4.955, 2.542, 20.982], [8.715, 1.164, 12.707], [3.317, 2.923, 14.068], [7.896, 7.679, 14.829], [10.045, 2.171, 16.984], [4.832, 3.829, 19.633], [5.042, 0.07, 20.652], [8.543, 9.108, 15.588], [1.656, 6.774, 10.957], [9.564, 4.772, 15.212], [6.314, 2.916, 16.299], [1.583, 6.546, 16.449], [3.561, 1.059, 14.579], [3.342, 7.704, 18.925], [3.457, 8.049, 12.111], [10.401, 3.248, 15.633], [1.361, 8.197, 17.183], [6.64, 1.261, 16.706], [3.389, 6.362, 16.053], [6.211, 0.497, 18.422], [1.593, 5.269, 20.504], [6.517, 5.807, 18.448], [10.363, 0.652, 16.252], [3.171, 10.269, 18.862], [5.038, 5.211, 20.792]]}, "structure_after_r2SCAN": {"cell_angstrom": [10.5, 10.5, 30.0], "elements": "O Si O Si O O O Si O O Si Si O O Si Si O Si O Si O O O O O O Si O O Si Si O Si O O O O O O O O O Si O Si Si Si Si O O O O O O O O Si Si O O O O Si Si O O Si O O O O Si O O Hf O Hf O O O O O O O Hf Hf O Hf O O O O O O O O O O O Hf O Hf O O O Hf Hf O Hf O Hf O O O O Hf O O O O O Hf Hf Hf O Hf O Hf O O O O O Hf Hf O Hf Hf Hf O Hf O Hf O Nb O O O O Ge Ge O Ge O Ge O Nb Nb O O O O Nb O O O O O O O", "tags": "10011010111001110001011000111001110010000001100101111000100010110011111012112111111111122212211122222221211122212221212122211111222121122221112211111111111111111111111111", "positions_angstrom": [[6.221, 1.563, 12.151], [8.084, 5.656, 6.838], [2.458, 1.23, 8.035], [0.783, 3.467, 10.979], [4.085, 6.222, 10.195], [4.621, 7.228, 5.743], [2.136, 3.18, 10.082], [8.967, 0.831, 7.423], [5.933, 6.072, 15.677], [7.688, 10.418, 10.581], [3.158, 3.906, 12.726], [7.81, 8.662, 7.04], [7.625, 8.585, 8.673], [8.382, 6.064, 11.076], [3.207, 6.64, 11.529], [6.701, 9.304, 9.829], [8.011, 5.58, 8.467], [2.859, 3.557, 6.005], [8.404, 7.239, 6.511], [6.438, 7.04, 14.485], [5.014, 1.647, 7.481], [10.243, 7.763, 19.001], [8.802, 4.79, 13.487], [6.356, 9.006, 6.408], [0.539, 3.223, 8.203], [4.599, 8.04, 8.207], [5.817, 2.892, 11.326], [10.053, 4.322, 10.362], [5.234, 8.072, 14.229], [5.016, 5.669, 6.158], [3.93, 6.607, 8.633], [5.928, 8.442, 10.884], [1.253, 7.296, 9.493], [3.395, 5.513, 12.681], [9.648, 1.973, 6.474], [4.716, 5.544, 7.735], [0.189, 1.965, 11.104], [10.43, 6.488, 9.191], [6.643, 5.344, 6.073], [5.637, 10.237, 8.997], [2.336, 6.854, 8.391], [2.965, 3.714, 7.617], [6.07, 1.26, 8.628], [6.911, 4.031, 11.658], [0.531, 10.629, 14.963], [10.417, 3.417, 6.684], [4.815, 8.59, 6.677], [10.251, 0.954, 12.266], [9.85, 0.458, 8.717], [10.366, 10.043, 11.375], [0.717, 0.953, 13.523], [1.545, 3.847, 12.342], [3.956, 0.252, 13.07], [3.967, 4.629, 5.41], [7.546, 1.38, 7.981], [0.984, 8.976, 9.282], [7.411, 0.473, 12.135], [3.644, 0.997, 6.892], [3.87, 9.921, 6.462], [9.304, 4.615, 6.454], [4.302, 3.3, 11.72], [1.226, 3.705, 5.702], [9.166, 5.592, 9.743], [7.712, 5.267, 12.372], [8.76, 9.914, 6.635], [3.258, 1.998, 5.646], [10.476, 10.043, 9.814], [6.965, 9.751, 13.008], [5.905, 2.4, 9.771], [6.632, 6.212, 13.09], [10.041, 9.392, 14.626], [2.073, 2.758, 8.569], [5.239, 8.453, 17.13], [3.183, 9.448, 22.599], [7.97, 4.614, 18.346], [8.492, 7.95, 20.809], [1.43, 8.333, 22.884], [1.654, 8.152, 20.744], [9.959, 4.727, 18.992], [8.359, 2.5, 17.494], [2.118, 10.567, 15.325], [1.359, 5.503, 17.441], [10.301, 10.421, 18.822], [8.283, 0.338, 20.2], [1.492, 9.286, 19.054], [3.223, 6.767, 20.311], [1.44, 0.344, 20.572], [10.181, 0.42, 23.987], [8.43, 4.518, 24.413], [4.929, 4.517, 24.42], [3.867, 5.435, 18.439], [8.432, 1.712, 24.362], [1.433, 9.772, 24.411], [4.821, 8.127, 20.733], [6.726, 8.659, 19.22], [8.501, 5.246, 16.505], [10.18, 9.448, 22.598], [8.43, 9.77, 24.413], [4.93, 6.96, 24.363], [3.182, 5.668, 23.989], [10.178, 1.67, 22.402], [3.183, 0.417, 23.99], [1.428, 6.962, 24.356], [8.462, 2.768, 20.679], [1.427, 1.713, 24.359], [10.185, 1.448, 20.241], [10.01, 6.374, 20.347], [7.645, 0.39, 15.324], [6.681, 0.418, 23.989], [3.183, 4.198, 22.598], [8.429, 3.082, 22.887], [6.321, 3.452, 18.889], [6.677, 4.199, 22.6], [3.182, 1.671, 22.407], [4.931, 9.769, 24.416], [3.162, 1.426, 20.296], [6.675, 6.922, 22.407], [0.217, 6.284, 14.945], [6.678, 9.449, 22.597], [1.314, 2.872, 20.698], [10.18, 6.92, 22.403], [8.429, 8.333, 22.887], [6.679, 5.667, 23.991], [1.451, 4.136, 18.976], [8.091, 5.575, 20.178], [8.702, 9.165, 19.057], [4.84, 0.831, 15.731], [5.069, 9.101, 12.637], [1.434, 4.52, 24.413], [3.182, 6.921, 22.405], [4.934, 1.712, 24.365], [3.302, 3.068, 18.966], [8.432, 6.959, 24.357], [6.614, 6.947, 20.301], [4.877, 9.479, 19.005], [10.182, 4.196, 22.598], [4.931, 8.331, 22.888], [1.432, 3.082, 22.886], [10.182, 5.668, 23.986], [8.478, 9.041, 17.118], [6.719, 1.667, 20.224], [0.478, 2.427, 18.29], [4.93, 3.081, 22.89], [6.679, 1.673, 22.405], [4.867, 6.699, 17.116], [4.902, 2.861, 20.807], [8.741, 1.213, 12.659], [3.287, 3.004, 14.082], [7.838, 7.796, 14.767], [9.989, 2.428, 16.847], [4.754, 4.132, 19.464], [4.982, 0.388, 20.492], [8.437, 9.29, 15.444], [1.668, 6.782, 10.952], [9.508, 5.021, 15.121], [6.259, 3.054, 15.918], [1.481, 6.881, 16.288], [3.51, 1.136, 14.589], [3.306, 7.976, 18.705], [3.477, 8.095, 12.053], [10.358, 3.503, 15.508], [1.24, 8.536, 17.012], [6.662, 1.497, 16.542], [3.288, 6.711, 15.909], [6.166, 0.783, 18.275], [1.527, 5.591, 20.34], [6.42, 6.107, 18.323], [10.274, 0.897, 16.123], [3.115, 10.57, 18.715], [4.967, 5.518, 20.622]]}, "run_times": ["melt and quench of 2 cells with the learned potential PET-MAD, 64 runs (170 atoms): 2,487 to 5,472 s each on 4 vCPUs (AMD EPYC, Intel Xeon).", "r²SCAN relaxation, 128 runs (170 atoms): 121 to 1,749 s each on 16 vCPUs (AMD EPYC, Intel Xeon).", "HSE06 single point, 4 runs (170 atoms): 461 to 986 s each on 16 vCPUs (AMD EPYC, Intel Xeon)."]}